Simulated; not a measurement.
{"formula": "Na6OSI2", "space_group": "Fm-3m", "property": "orbital make-up of the electronic states", "method": {"name": "r²SCAN, with Löwdin's projections of the states", "program": "our DFT code", "known_error": "In our tests on 61 crystals, our DFT code and VASP agreed within 0.05 eV on a centre and 1 point on a share nine times in ten, but another choice of orbitals often changes a share by 10 to 60% of itself, and typically moves a centre by 0.1 eV, or by 0.3 for an early metal's d and 0.7 for a metal's p."}, "notes": ["Our DFT code projects the states on free atoms' orbitals, made orthogonal by Löwdin's method, and our own script averages over energy, so counts and shares are approximate.", "A shell's centre is the mean energy of the middle 80% of its filled states, over all its element's atoms, and its marks are the means around their 10% and 90% points. Its count includes its share of the bonds, so a formally empty shell has one too.", "What a shell has below the lowest energy that is counted, as in the 2s bands of N, O and F, is left out, so its count can be short.", "Energies are from the valence-band top, and states are counted down to −12 eV. A shell may have gaps between its marks, so its centre is a mean and needn't be a level. Weight in a distant band can pull a mark far out, and the centre too.", "The shares of the highest filled and the lowest empty state are means over any states that are degenerate with them. Those within 0.3 eV can differ, since a flatter band nearby can outweigh that state.", "These states are calculated without spin–orbit coupling, which would split I 5p.", "The remaining notes are on the crystal's structure and ground state.", "The gap in r²SCAN is typically 20 to 30% too narrow, by our tests."], "caution": "Some of these results are doubtful; see the notes after them.", "values": {"filled_shells": {"O 2p": {"electrons_per_atom": 5.4, "centre_eV": -0.35, "lower_mark_eV": -0.6, "upper_mark_eV": -0.1}, "S 3p": {"electrons_per_atom": 5.4, "centre_eV": -0.25, "lower_mark_eV": -1.1, "upper_mark_eV": -0.1}, "I 5p": {"electrons_per_atom": 5.6, "centre_eV": -2.25, "lower_mark_eV": -2.7, "upper_mark_eV": -1.3}}, "shares_within_0.3_eV_of_the_valence_band_top_percent": {"S 3p": 60, "O 2p": 28, "I 5p": 8, "the rest": 4}, "shares_within_0.3_eV_of_the_conduction_band_bottom_percent": {"I 5p": 2, "S 3p": 1, "O 2p": 1, "the rest": 96}, "shares_of_the_highest_filled_state_percent": {"S 3p": 45, "O 2p": 44, "I 5p": 9, "the rest": 3}, "shares_of_the_lowest_empty_state_percent": {"the rest": 100}}, "structure": {"cell": {"a": 9.909}, "sites": [["Na", "24e", 0.2309, 0, 0], ["O", "4a", 0, 0, 0], ["S", "4b", 0.5, 0.5, 0.5], ["I", "8c", 0.25, 0.25, 0.25]], "relaxed_in": "r²SCAN", "starting_structure": "a calculated one from the Open Quantum Materials Database"}, "ground_state": {"method": "r²SCAN", "program": "our DFT code", "energy_above_hull_meV_per_atom": 25, "magnetic_order": "none"}, "notes_on_the_results": {"notes": ["The rest of the states lies in shells that aren't named, such as most elements' outer s, or in no orbital, as between the atoms. At the conduction-band bottom it is so large that the named shells are a poor description. Most metals' empty p shells aren't projected on, so their neighbours' counts and shares take in part of that weight."]}, "run_times": {"this_property": ["Our DFT code, r²SCAN single point with density of states (10 atoms, 5×5×5 k-mesh, 10×10×10 k-mesh for the density of states): 7 s on 16 vCPUs (Intel Xeon)."]}}